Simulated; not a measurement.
{"formula": "GeTa(PO4)3", "space_group": "R3c", "property": "piezoelectric response", "method": {"name": "r²SCAN, from the Berry phases and stresses of strained cells, the Born charges and the vibrations at Γ, at 0 K", "program": "dft", "known_error": "In our tests of r²SCAN on three crystals like wurtzite, d₃₃ was 2 to 20% from the measured one, and a soft crystal's coefficients, or those whose electrons' and atoms' parts largely cancel, can be much further off."}, "notes": ["The values leave out spin–orbit coupling.", "The remaining notes are on the crystal's structure and ground state.", "In a wide-gap oxide of Ti, V, Nb, Ta, Mo or W, the gap in r²SCAN is typically 0 to 15% below the measured edge of absorption, by our tests.", "With spin–orbit coupling a gap in r²SCAN is usually too narrow, so it needn't be nearer the real one than the gap without."], "values": {"largest_longitudinal_e_C_per_m2": null, "largest_longitudinal_d_pC_per_N": null, "largest_shear_d_pC_per_N": null, "size_of_hydrostatic_d_pC_per_N": null, "largest_longitudinal_g_mV_m_per_N": null, "largest_thickness_coupling_k2_percent": null, "largest_shear_thickness_coupling_k2_percent": null, "largest_clamped_film_e31f_C_per_m2": null, "largest_harvesting_figure_GPa": null, "e_C_per_m2": null, "d_pC_per_N": null}, "structure": {"cell": {"a": 8.468, "c": 21.716}, "sites": [["Ge", "6a", 0, 0, -0.0006], ["Ta", "6a", 0, 0, 0.2163], ["P", "18b", 0.0222, 0.2925, 0.104], ["O", "18b", 0.0166, 0.2038, 0.7625], ["O", "18b", 0.0516, 0.2049, 0.0472], ["O", "18b", 0.1608, 0.4727, 0.8279], ["O", "18b", 0.1923, 0.4747, 0.1133]], "relaxed_in": "r²SCAN", "starting_structure": "a calculated one from the Materials Project"}, "ground_state": {"method": "r²SCAN", "program": "dft", "energy_above_hull_meV_per_atom": 0, "magnetic_order": "none"}, "notes_on_the_results": {"notes": ["No reliable coefficients were found. A vibration at Γ is imaginary, at 42i cm⁻¹, so in r²SCAN the crystal would distort, unless zero-point motion or heat holds it. The response to a strain is given only at a minimum. That vibration's kinetic energy is 96% O. Moving the atoms along the vibration at 42i cm⁻¹ would lower the space group to R3."]}, "run_times": {"this_property": ["r²SCAN DFPT Γ-point phonons, permittivity and Born charges with their ground state (34 atoms, 3×3×3 k-mesh, further k-points of its own for the field's response): 1.8 min on 16 vCPUs (Intel Xeon)."]}}